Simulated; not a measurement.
{"formula": "AlOCl", "space_group": "Pmmn", "property": "relaxed structure and ground state", "method": {"name": "PBEsol", "program": "dft", "in_general": "The crystal is relaxed with density functional theory in a plane-wave PAW code, using PBEsol, a GGA functional, with spin. DFT starts from a learned potential's guess (PET-MAD or PET-OMat) where that lies near the starting structure, and from the starting structure too where the guess goes far. A few collinear magnetic orders are tried wherever a moment survives, and the relaxation keeps the starting symmetry unless such an order lowers it. All this is at 0 K, for perfectly ordered crystals, without zero-point energy, spin–orbit coupling, a Hubbard U or long-range dispersion forces."}, "values": {"volume_Å3_per_atom": 15.88, "density_g_per_cm3": 2.73, "formation_energy_eV_per_atom": -2.435, "band_gap_eV": 5.66, "least_direct_gap_eV": 5.89, "magnetic_order": "none"}, "structure": {"origin_choice": 2, "cell": {"a": 3.139, "b": 3.638, "c": 8.344}, "sites": [["Al", "2a", 0.25, 0.25, 0.0987], ["O", "2b", 0.25, 0.75, 0.0465], ["Cl", "2b", 0.25, 0.75, 0.7003]], "relaxed_in": "PBEsol", "starting_structure": "a calculated one from the Materials Project", "before_relaxation": {"space_group": "Pmmn", "origin_choice": 2, "cell": {"a": 3.141, "b": 3.619, "c": 7.926}, "sites": [["Al", "2a", 0.25, 0.25, 0.1036], ["O", "2b", 0.25, 0.75, 0.0486], ["Cl", "2b", 0.25, 0.75, 0.6856]]}}, "notes_on_the_results": {"notes": ["Relaxed AlOCl: space group Pmmn, 6 atoms in the primitive cell, 15.88 Å³ per atom, 2.73 g/cm³", "Neighbours: Al has 4 O (2 at 1.87 and 2 at 1.98 Å) and 2 Cl at 2.30 Å [AlO₄Cl₂ octahedron, angles 82 to 105°]. O has 4 Al (2 at 1.87 and 2 at 1.98 Å). Cl has 2 Al at 2.30 Å (86° apart). The shortest Al–Al distance is 2.91 Å.", "The strongest bonds, judged by their lengths, form layers, and the shortest contact between those is Cl–Cl at 4.12 Å.", "Formation energy: −2.435 eV per atom, from fcc Al (space group Fm-3m), O₂ molecules and Cl₂ molecules.", "Magnetism: no moments survive from a start with parallel spins.", "Band gap (PBEsol): 5.66 eV, indirect, from a point near k = (0.42, 0, 0.5) to Γ. The least direct gap is 5.89 eV, at Γ. Here k is in the reciprocal axes of the conventional cell."]}, "run_times": {"this_calculation": ["PBEsol single point (6 atoms, 100 k-points, spin-polarised): 7 s on 4 vCPUs (Intel Xeon).", "PBEsol relaxation, 2 runs (6 atoms): 12 s (100 k-points, 9 steps) and 13 s (360 k-points, 2 steps) on 4 vCPUs (Intel Xeon).", "PBEsol single point with band energies, 2 runs (6 atoms, 100 k-points): 5 s (bands at 9 k-points) and 8 s (bands at 141 k-points) on 4 vCPUs (Intel Xeon).", "Together these used 3.0 vCPU-minutes."]}}